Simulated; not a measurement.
{"series": "ZrO2 with 4 X on cation sites and 2 anion vacancies, in a cell of 32 formula units, as a (111) film at 0% strain", "what_changes": "the element X", "about": "These values are gathered from the members' own records, and the series may have further members that aren't given here. A pair of members is compared in the methods that have both. The methods disagree on it if two put it in opposite orders, each by more than any stated margin, and it's otherwise too close to tell if one is within that margin. Signs are counted likewise. A percentage is null where the mean size is within the margin. Agreement between methods doesn't show that they're right.", "quantities": [{"quantity": "the monoclinic (P2₁/c) phase's energy over that of the polar phase in the film's named orientation, in meV per formula unit", "methods_and_checks": ["DFT, from structures that the learned potential PET-MAD proposed. Each semilocal functional has its own relaxations, and any other method is a single point on those of r²SCAN+rVV10. A film is a bulk cell, strained from its own composition's stress-free polar phase. This phase takes its lowest orientation on that plane in r²SCAN+rVV10, while the polar one that it's set against isn't turned. The other methods mostly keep that orientation, which needn't be their lowest. The nearest checks against measurements follow, for r²SCAN+rVV10. The tetragonal phase's energy over the monoclinic's at 0 K, against the heats of that change in hot HfO2 and ZrO2: 28% too high on 2 values (mark 30%); the change is 98% off. This missed our marks. Whether the dopants with which one lab found a high remanent polarisation (Y, La, Sr, Ba, Nd, Sm and Er) favour polar over monoclinic HfO2, at 6.25%, more than those with a low one (Al, Ga, In, Mg, Co and Ni): 42 of 42 pairs go the right way. This met our marks. The order within either group wasn't tested. Which way HfO2's phases move with more Y, Sr, Ba, Mg or Ce, against experiment: 5 of 6 go the right way. This met our marks. The wrong one is Mg's."], "members": [{"member": "Al", "note": "Its own record lists a doubt. The cell that is listed as the polar phase is strongly distorted, and lies 32% of the way to the tetragonal phase.", "r²SCAN+rVV10": 47.2, "r²SCAN": 50.1, "PBEsol": 40.3, "LDA": 40.8, "HSE06": 59.0}, {"member": "Y", "note": "Its own record lists a doubt. Of two searches for the stress-free polar phase, before any neutral vacancy was added, the less distorted cell was kept, which lay 15% of the way to another phase or variant. The other, at 28%, was 20 meV per formula unit lower in r²SCAN+rVV10. The cell that is listed as the monoclinic phase is strongly distorted, and lies 28% of the way to the polar phase.", "r²SCAN+rVV10": 58.7, "r²SCAN": 57.7, "PBEsol": 54.1, "LDA": 58.8, "HSE06": 59.9}, {"member": "La", "note": "The polar phase isn't kept in LDA. Its own record lists a doubt. The cell that is listed as the polar phase is strongly distorted, and lies 39% of the way to the tetragonal phase. The cell that is listed as the monoclinic phase is strongly distorted, and lies 28% of the way to the antipolar phase.", "r²SCAN+rVV10": 83.9, "r²SCAN": 81.0, "PBEsol": 80.6, "HSE06": 86.0}, {"member": "Gd", "note": "Its own record lists a doubt. Of two searches for the stress-free polar phase, before any neutral vacancy was added, the less distorted cell was kept, which lay 16% of the way to another phase or variant. The other, at 45%, was 22 meV per formula unit lower in r²SCAN+rVV10.", "r²SCAN+rVV10": 54.9, "r²SCAN": 56.0, "PBEsol": 51.7, "LDA": 56.3, "HSE06": 61.2}, {"member": "Ga", "note": "Its own record lists a doubt. The cell that is listed as the polar phase is strongly distorted, and lies 30% of the way to the tetragonal phase. The cell that is listed as the monoclinic phase is strongly distorted, and lies 27% of the way to the tetragonal phase.", "r²SCAN+rVV10": 32.5, "r²SCAN": 16.9, "PBEsol": 24.0, "LDA": 43.0, "HSE06": 3.7}, {"member": "Sc", "note": "Its own record lists a doubt. The cell that is listed as the polar phase is strongly distorted, and lies 25% of the way to the tetragonal phase.", "r²SCAN+rVV10": 72.5, "r²SCAN": 72.3, "PBEsol": 68.4, "LDA": 76.7, "HSE06": 76.4}], "agreement": {"margin": 2.0, "all methods": {"on_each_member's_sign": {"agree": 6, "disagree": 0}, "on_each_pair's_order": {"agree": 12, "disagree": 1, "too_close_to_tell": 2}}, "r²SCAN against r²SCAN+rVV10": {"on_each_member's_sign": {"agree": 6, "disagree": 0}, "on_each_pair's_order": {"agree": 14, "disagree": 0, "too_close_to_tell": 1}, "mean_difference": -2.62, "mean_absolute_difference_as_percent_of_the_mean_size": 6.8, "mean_absolute_difference_in_changes_between_members_as_percent_of_their_mean_size": 31.3}, "PBEsol against r²SCAN+rVV10": {"on_each_member's_sign": {"agree": 6, "disagree": 0}, "on_each_pair's_order": {"agree": 15, "disagree": 0}, "mean_difference": -5.1, "mean_absolute_difference_as_percent_of_the_mean_size": 8.8, "mean_absolute_difference_in_changes_between_members_as_percent_of_their_mean_size": 11.2}, "HSE06 against r²SCAN+rVV10": {"on_each_member's_sign": {"agree": 6, "disagree": 0}, "on_each_pair's_order": {"agree": 13, "disagree": 0, "too_close_to_tell": 2}, "mean_difference": -0.583, "mean_absolute_difference_as_percent_of_the_mean_size": 15.5, "mean_absolute_difference_in_changes_between_members_as_percent_of_their_mean_size": 65.4}, "LDA against r²SCAN+rVV10": {"on_each_member's_sign": {"agree": 5, "disagree": 0}, "on_each_pair's_order": {"agree": 9, "disagree": 1}, "mean_difference": 1.96, "mean_absolute_difference_as_percent_of_the_mean_size": 8.5, "mean_absolute_difference_in_changes_between_members_as_percent_of_their_mean_size": 41.4}}}, {"quantity": "the tetragonal (P4₂/nmc) phase's energy over that of the polar phase in the film's named orientation, in meV per formula unit", "methods_and_checks": ["DFT, from structures that the learned potential PET-MAD proposed. Each semilocal functional has its own relaxations, and any other method is a single point on those of r²SCAN+rVV10. A film is a bulk cell, strained from its own composition's stress-free polar phase. This phase takes its lowest orientation on that plane in r²SCAN+rVV10, while the polar one that it's set against isn't turned. The other methods mostly keep that orientation, which needn't be their lowest. The nearest checks against measurements follow, for r²SCAN+rVV10. The tetragonal phase's energy over the monoclinic's at 0 K, against the heats of that change in hot HfO2 and ZrO2: 28% too high on 2 values (mark 30%); the change is 98% off. This missed our marks. Whether the dopants with which one lab found a high remanent polarisation (Y, La, Sr, Ba, Nd, Sm and Er) favour polar over monoclinic HfO2, at 6.25%, more than those with a low one (Al, Ga, In, Mg, Co and Ni): 42 of 42 pairs go the right way. This met our marks. The order within either group wasn't tested. Which way HfO2's phases move with more Y, Sr, Ba, Mg or Ce, against experiment: 5 of 6 go the right way. This met our marks. The wrong one is Mg's."], "members": [{"member": "Al", "note": "Its own record lists a doubt. The cell that is listed as the polar phase is strongly distorted, and lies 32% of the way to the tetragonal phase. The cell that is listed as tetragonal is so only on average. It has distorted with the cell's own period, and only 38% of the Hf and Zr that could have eight bonds keep them. An undistorted tetragonal phase would lie higher.", "r²SCAN+rVV10": -33.1, "r²SCAN": -28.0, "PBEsol": -28.4, "LDA": -38.3, "HSE06": -25.6}, {"member": "Y", "note": "Its own record lists a doubt. Of two searches for the stress-free polar phase, before any neutral vacancy was added, the less distorted cell was kept, which lay 15% of the way to another phase or variant. The other, at 28%, was 20 meV per formula unit lower in r²SCAN+rVV10.", "r²SCAN+rVV10": -47.5, "r²SCAN": -38.5, "PBEsol": -43.3, "LDA": -64.2, "HSE06": -37.4}, {"member": "La", "note": "The polar phase isn't kept in LDA. Its own record lists a doubt. The cell that is listed as the polar phase is strongly distorted, and lies 39% of the way to the tetragonal phase.", "r²SCAN+rVV10": -29.6, "r²SCAN": -23.5, "PBEsol": -28.8, "HSE06": -22.2}, {"member": "Gd", "note": "Its own record lists a doubt. Of two searches for the stress-free polar phase, before any neutral vacancy was added, the less distorted cell was kept, which lay 16% of the way to another phase or variant. The other, at 45%, was 22 meV per formula unit lower in r²SCAN+rVV10. The cell that is listed as tetragonal is so only on average. It has distorted with the cell's own period, and only 62% of the Hf and Zr that could have eight bonds keep them. An undistorted tetragonal phase would lie higher.", "r²SCAN+rVV10": -50.8, "r²SCAN": -41.9, "PBEsol": -46.1, "LDA": -66.0, "HSE06": -41.0}, {"member": "Ga", "note": "Its own record lists a doubt. The cell that is listed as the polar phase is strongly distorted, and lies 30% of the way to the tetragonal phase. The cell that is listed as tetragonal is so only on average. It has distorted with the cell's own period, and only 48% of the Hf and Zr that could have eight bonds keep them. An undistorted tetragonal phase would lie higher.", "r²SCAN": -27.1, "PBEsol": -29.5, "LDA": -41.0, "HSE06": -25.5}, {"member": "Sc", "note": "Its own record lists a doubt. The cell that is listed as the polar phase is strongly distorted, and lies 25% of the way to the tetragonal phase.", "r²SCAN": -3.6, "PBEsol": -8.8, "LDA": -26.3, "HSE06": -2.2}]}, {"quantity": "the best-oriented polar phase's energy over that of the polar phase in the film's named orientation, in meV per formula unit", "methods_and_checks": ["DFT, from structures that the learned potential PET-MAD proposed. Each semilocal functional has its own relaxations, and any other method is a single point on those of r²SCAN+rVV10. A film is a bulk cell, strained from its own composition's stress-free polar phase. This phase takes its lowest orientation on that plane in r²SCAN+rVV10, while the polar one that it's set against isn't turned. The other methods mostly keep that orientation, which needn't be their lowest. The nearest checks against measurements follow, for r²SCAN+rVV10. The tetragonal phase's energy over the monoclinic's at 0 K, against the heats of that change in hot HfO2 and ZrO2: 28% too high on 2 values (mark 30%); the change is 98% off. This missed our marks. Whether the dopants with which one lab found a high remanent polarisation (Y, La, Sr, Ba, Nd, Sm and Er) favour polar over monoclinic HfO2, at 6.25%, more than those with a low one (Al, Ga, In, Mg, Co and Ni): 42 of 42 pairs go the right way. This met our marks. The order within either group wasn't tested. Which way HfO2's phases move with more Y, Sr, Ba, Mg or Ce, against experiment: 5 of 6 go the right way. This met our marks. The wrong one is Mg's."], "members": [{"member": "Al", "note": "Its own record lists a doubt. The cell that is listed as the polar phase is strongly distorted, and lies 32% of the way to the tetragonal phase. The cell that is listed as the best-oriented polar phase is strongly distorted, and lies 32% of the way to the tetragonal phase.", "r²SCAN+rVV10": 0.0, "r²SCAN": 0.0, "PBEsol": 0.0, "LDA": 0.0, "HSE06": 0.0}, {"member": "Y", "note": "Its own record lists a doubt. Of two searches for the stress-free polar phase, before any neutral vacancy was added, the less distorted cell was kept, which lay 15% of the way to another phase or variant. The other, at 28%, was 20 meV per formula unit lower in r²SCAN+rVV10.", "r²SCAN+rVV10": 0.0, "r²SCAN": 0.0, "PBEsol": 0.0, "LDA": 0.0, "HSE06": 0.0}, {"member": "La", "note": "The polar phase isn't kept in LDA. Its own record lists a doubt. The cell that is listed as the polar phase is strongly distorted, and lies 39% of the way to the tetragonal phase. The cell that is listed as the best-oriented polar phase is strongly distorted, and lies 39% of the way to the tetragonal phase. In LDA, the best-oriented polar phase relaxed to a structure nearer to the cubic phase.", "r²SCAN+rVV10": 0.0, "r²SCAN": 0.0, "PBEsol": 0.0, "HSE06": 0.0}, {"member": "Gd", "note": "Its own record lists a doubt. Of two searches for the stress-free polar phase, before any neutral vacancy was added, the less distorted cell was kept, which lay 16% of the way to another phase or variant. The other, at 45%, was 22 meV per formula unit lower in r²SCAN+rVV10.", "r²SCAN+rVV10": 0.0, "r²SCAN": 0.0, "PBEsol": 0.0, "LDA": 0.0, "HSE06": 0.0}, {"member": "Ga", "note": "Its own record lists a doubt. The cell that is listed as the polar phase is strongly distorted, and lies 30% of the way to the tetragonal phase. The cell that is listed as the best-oriented polar phase is strongly distorted, and lies 30% of the way to the tetragonal phase.", "r²SCAN+rVV10": -1.8, "r²SCAN": -2.0, "PBEsol": -1.7, "LDA": -1.4, "HSE06": -2.0}, {"member": "Sc", "note": "Its own record lists a doubt. The cell that is listed as the polar phase is strongly distorted, and lies 25% of the way to the tetragonal phase. The cell that is listed as the best-oriented polar phase is strongly distorted, and lies 25% of the way to the tetragonal phase.", "r²SCAN+rVV10": 0.0, "r²SCAN": 0.0, "PBEsol": 0.0, "LDA": 0.0, "HSE06": 0.0}], "agreement": {"margin": 2.0, "all methods": {"on_each_member's_sign": {"agree": 0, "disagree": 0, "too_close_to_tell": 6}, "on_each_pair's_order": {"agree": 0, "disagree": 0, "too_close_to_tell": 15}}, "r²SCAN against r²SCAN+rVV10": {"on_each_member's_sign": {"agree": 0, "disagree": 0, "too_close_to_tell": 6}, "on_each_pair's_order": {"agree": 0, "disagree": 0, "too_close_to_tell": 15}, "mean_difference": -0.0333, "mean_absolute_difference_as_percent_of_the_mean_size": null, "mean_absolute_difference_in_changes_between_members_as_percent_of_their_mean_size": null}, "PBEsol against r²SCAN+rVV10": {"on_each_member's_sign": {"agree": 0, "disagree": 0, "too_close_to_tell": 6}, "on_each_pair's_order": {"agree": 0, "disagree": 0, "too_close_to_tell": 15}, "mean_difference": 0.0167, "mean_absolute_difference_as_percent_of_the_mean_size": null, "mean_absolute_difference_in_changes_between_members_as_percent_of_their_mean_size": null}, "HSE06 against r²SCAN+rVV10": {"on_each_member's_sign": {"agree": 0, "disagree": 0, "too_close_to_tell": 6}, "on_each_pair's_order": {"agree": 0, "disagree": 0, "too_close_to_tell": 15}, "mean_difference": -0.0333, "mean_absolute_difference_as_percent_of_the_mean_size": null, "mean_absolute_difference_in_changes_between_members_as_percent_of_their_mean_size": null}, "LDA against r²SCAN+rVV10": {"on_each_member's_sign": {"agree": 0, "disagree": 0, "too_close_to_tell": 5}, "on_each_pair's_order": {"agree": 0, "disagree": 0, "too_close_to_tell": 10}, "mean_difference": 0.08, "mean_absolute_difference_as_percent_of_the_mean_size": null, "mean_absolute_difference_in_changes_between_members_as_percent_of_their_mean_size": null}}}, {"quantity": "the polar phase's gap, in eV", "methods_and_checks": ["DFT, from structures that the learned potential PET-MAD proposed. Each semilocal functional has its own relaxations, and any other method is a single point on those of r²SCAN+rVV10. A film is a bulk cell, strained from its own composition's stress-free polar phase. The gap counts a defect's level. The nearest checks against measurements follow. The HSE06 gap, against a film of Hf0.5Zr0.5O2: 6% too high on 1 value (mark 10%). This met our marks."], "members": [{"member": "Al", "note": "Its own record lists a doubt. The cell that is listed as the polar phase is strongly distorted, and lies 32% of the way to the tetragonal phase.", "r²SCAN+rVV10": 4.22, "r²SCAN": 4.26, "PBEsol": 3.74, "LDA": 3.75, "HSE06": 5.35}, {"member": "Y", "note": "Its own record lists a doubt. Of two searches for the stress-free polar phase, before any neutral vacancy was added, the less distorted cell was kept, which lay 15% of the way to another phase or variant. The other, at 28%, was 20 meV per formula unit lower in r²SCAN+rVV10.", "r²SCAN+rVV10": 3.87, "r²SCAN": 3.93, "PBEsol": 3.45, "LDA": 3.45, "HSE06": 4.96}, {"member": "La", "note": "The polar phase isn't kept in LDA. Its own record lists a doubt. The cell that is listed as the polar phase is strongly distorted, and lies 39% of the way to the tetragonal phase.", "r²SCAN+rVV10": 4.04, "r²SCAN": 4.09, "PBEsol": 3.57, "HSE06": 5.16}, {"member": "Gd", "note": "Its own record lists a doubt. Of two searches for the stress-free polar phase, before any neutral vacancy was added, the less distorted cell was kept, which lay 16% of the way to another phase or variant. The other, at 45%, was 22 meV per formula unit lower in r²SCAN+rVV10.", "r²SCAN+rVV10": 3.91, "r²SCAN": 3.97, "PBEsol": 3.49, "LDA": 3.49, "HSE06": 5.01}, {"member": "Ga", "note": "Its own record lists a doubt. The cell that is listed as the polar phase is strongly distorted, and lies 30% of the way to the tetragonal phase.", "r²SCAN+rVV10": 4.26, "r²SCAN": 4.28, "PBEsol": 3.75, "LDA": 3.77, "HSE06": 5.39}, {"member": "Sc", "note": "Its own record lists a doubt. The cell that is listed as the polar phase is strongly distorted, and lies 25% of the way to the tetragonal phase.", "r²SCAN+rVV10": 4.06, "r²SCAN": 4.08, "PBEsol": 3.6, "LDA": 3.67, "HSE06": 5.19}], "agreement": {"margin": 0.03, "all methods": {"on_each_member's_sign": {"agree": 6, "disagree": 0}, "on_each_pair's_order": {"agree": 13, "disagree": 0, "too_close_to_tell": 2}}, "r²SCAN against r²SCAN+rVV10": {"on_each_member's_sign": {"agree": 6, "disagree": 0}, "on_each_pair's_order": {"agree": 13, "disagree": 0, "too_close_to_tell": 2}, "mean_difference": 0.0417, "mean_absolute_difference_as_percent_of_the_mean_size": 1.0, "mean_absolute_difference_in_changes_between_members_as_percent_of_their_mean_size": 11.4}, "PBEsol against r²SCAN+rVV10": {"on_each_member's_sign": {"agree": 6, "disagree": 0}, "on_each_pair's_order": {"agree": 13, "disagree": 0, "too_close_to_tell": 2}, "mean_difference": -0.46, "mean_absolute_difference_as_percent_of_the_mean_size": 11.3, "mean_absolute_difference_in_changes_between_members_as_percent_of_their_mean_size": 22.1}, "HSE06 against r²SCAN+rVV10": {"on_each_member's_sign": {"agree": 6, "disagree": 0}, "on_each_pair's_order": {"agree": 14, "disagree": 0, "too_close_to_tell": 1}, "mean_difference": 1.12, "mean_absolute_difference_as_percent_of_the_mean_size": 27.5, "mean_absolute_difference_in_changes_between_members_as_percent_of_their_mean_size": 10.3}, "LDA against r²SCAN+rVV10": {"on_each_member's_sign": {"agree": 5, "disagree": 0}, "on_each_pair's_order": {"agree": 9, "disagree": 0, "too_close_to_tell": 1}, "mean_difference": -0.438, "mean_absolute_difference_as_percent_of_the_mean_size": 10.8, "mean_absolute_difference_in_changes_between_members_as_percent_of_their_mean_size": 22.9}}}]}